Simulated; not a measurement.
{"formula": "Ba2SrZn9", "space_group": "R-3m", "property": "Bader charges", "method": {"name": "r²SCAN, with Bader's analysis of the density", "program": "our DFT code", "known_error": "In our tests on over 100 crystals, our DFT code's and VASP's mean charges of an element differed by 0.01 e in the median, and by about 0.3 e at most, in perchlorates, where our DFT code's match a calculation with all the electrons."}, "notes": ["Sites are numbered by element in the order of the structure's list, and are given only where an element's atoms differ by 0.05 e or more.", "A Bader charge is not an oxidation state: in a salt it's usually smaller, and in an alloy it also counts how the atoms share the space.", "Our own script averages the atoms' charges, and gives any maximum of the density on a bond between two like atoms of a non-metal or metalloid to those atoms.", "Electrons between the atoms, as in an electride, count as an atom's unless the density has a maximum there."], "caution": "The crystal's structure or ground state is in some doubt; see the notes after the results.", "values": {"mean_charges_e": {"Ba": 1.05, "Sr": 1.36, "Zn": -0.38}, "charges_of_unlike_sites_e": {"Zn1": -0.42, "Zn2": -0.29, "Zn3": -0.41}, "mean_basin_volumes_Å3": {"Ba": 28.6, "Sr": 21.6, "Zn": 21.1}}, "structure": {"cell": {"a": 6.316, "c": 23.334}, "sites": [["Ba", "6c", 0, 0, 0.1547], ["Sr", "3a", 0, 0, 0], ["Zn", "3b", 0, 0, 0.5], ["Zn", "6c", 0, 0, 0.3094], ["Zn", "18h", 0.1994, 0.8006, 0.2622]], "relaxed_in": "r²SCAN", "starting_structure": "a calculated one from the Alexandria database"}, "ground_state": {"method": "r²SCAN", "program": "our DFT code", "energy_above_hull_meV_per_atom": 64, "magnetic_order": "none"}, "notes_on_the_results": {"notes": ["The remaining notes are on the crystal's structure and ground state.", "The crystal's relaxation moved far from the starting structure."]}, "run_times": {"this_property": ["Our DFT code, r²SCAN single point with Bader charges (12 atoms, 320 k-points): 45 s on 4 vCPUs (Intel Xeon)."]}}